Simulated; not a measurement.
{"compound": "Mo(C9H14N2)(CO)5", "formula": "C14H14MoN2O5", "g_per_mol": 386.2, "ligands_with_charges_guessed_from_their_bond_lengths": {"C9H14N2": "C=CCN1[C-]=[N+](CC=C)CC1, bound by 1 C in the start", "CO": "[C-]#[O+], bound by 1 C in the start"}, "crystal": "This packing is hypothetical. The start is the measured structure of W(C9H14N2)(CO)5 (at 153 K, Ekkehardt Hahn et al., 2005, doi:10.1039/b510996e; COD 7100555), with its W replaced by Mo. A real crystal of the compound, if there is one, may pack or join in another way, which would probably make it less volatile. As it's used here, it's in P2_1/c and is made of molecules, with 4 C14H14MoN2O5 in a primitive cell.", "method": "Plane-wave PAW DFT in VASP 6.6.1, at 520 eV, without spin–orbit coupling. rev-vdW-DF2 relaxed the crystal, with its cell and in its starting symmetry unless a mode at Γ proved clearly unstable, and the free molecule. r²SCAN-D4, r²SCAN+rVV10 and, in all but the dearest crystals, PBE0-D4 are single points on those structures. The compound is taken to stay this crystal and to evaporate whole: melting, other crystal forms, the loss of a ligand and decomposition weren't calculated, so a value doesn't show that it can be sublimed. Each molecule is in a cube that keeps it over 9 Å from its images, with a dipole correction. The crystal's k-mesh is 2×2×2 for its energies, in a primitive cell of 10.7×11.1×13.7 Å, and repeats over at least 10.5 Å for its relaxation. PBE0's exact exchange is cut off at 7 Å in both phases. No larger or smaller molecule was tried in the vapour. Every method shares rev-vdW-DF2's harmonic vibrations. The crystal has no thermal expansion or disorder, which overstates the entropy of sublimation and the pressure. The gas is ideal, with one conformer and any mirror image. Above its melting point the real pressure is the liquid's, which is lower. The vibrations come from finite differences, of 0.007 Å in the gas and 0.007 Å in the crystal, in a cell of 144 atoms at one k-point, with Phonopy and no dipole–dipole correction. Imaginary modes count as real, and none as under 8 cm⁻¹. By our own approximation, each group that can turn has a weak further spring, so that its entropy tends to a free rotor's and doesn't grow without limit.", "known_errors": ["In a check against measurements, rev-vdW-DF2 met our marks for enthalpies and temperatures, but missed our mark for changes between like compounds. They're mostly halides, carbonyls, cyclopentadienyls and β-diketonates, with no amide or alkoxide. Some vibrations, single points and gases' shapes were redone after its first scores.", "On 69 measured crystals the enthalpy's mean error was 13% in rev-vdW-DF2, 13% in r²SCAN-D4, 19% in r²SCAN+rVV10 and 11% in PBE0-D4, with biases of +8%, +3%, +17% and +3%. Part of that is the measurements', as two of one compound differ by 13% on average, in the 39 that have several. In rev-vdW-DF2 the change between 92 like pairs was off by 14 kJ/mol (81% of its mean size), with the right sign in 40 of the 53 changes of 10 kJ/mol or more.", "On 29, the kelvins at which a measured pressure is reached were off by 8%, 12%, 8% and 12%, in that order of methods, and the pressures by a mean 1.0, 1.6, 1.0 and 1.7 powers of ten. For the 16 metal-organics, hypothetical packings included, log10 of the calculated pressure over the measured one averaged +1.2, +1.9, +0.1 and +2.4, and 9 M(acac)3's entropies of sublimation were 12 to 20% too high, which r²SCAN+rVV10's high enthalpies offset.", "Hypothetical packings were off by 24% in 25 enthalpies and 15% in 6 temperatures, in rev-vdW-DF2. The worst temperature, ZrBr4's, was off by -44%.", "A second DFT program, our DFT code, repeated 44 early crystals' static energies on the same structures. It differed by a mean 1.5% in r²SCAN+rVV10, but was always lower in rev-vdW-DF2: by 4 to 7% for compounds with carbon, and by up to 18% for halides.", "In small crystals, 680 eV (six tested) or finer grids (five) moved the static energies by 0.6% at most. Another 3 Å on the least vacuum and the mesh's least repeat (eleven) moved them by up to 0.3%, or 2% in SbI3. A larger cell for the vibrations moved six crystals' entropies by up to 1.6%, and their lowest optical modes by up to 7%, but in 39 whose first cell had forces of over 0.04 eV/Å it moved the entropy by up to 6%, and in 17 of those a low mode by 10 to 58%. ", "For a random 30 early molecules of over 35 atoms, a longer search of the gas's shapes, from another seed, gained at most 0.6 kJ/mol (0.3% of the static energy). "], "spin": {"net_unpaired_electrons": "0", "about": "No other spin of the crystal's own molecule was calculated."}, "sublimation": [{"change": "Mo(C9H14N2)(CO)5, crystal → Mo(C9H14N2)(CO)5, gas", "static_energy_kJ_per_mol": {"rev-vdW-DF2": 128.6, "r²SCAN-D4": 120.9, "r²SCAN+rVV10": 138.1, "PBE0-D4": 115.9, "range": "22.2 kJ/mol, 18% of their mean size"}, "enthalpy_at_298_K_kJ_per_mol": {"rev-vdW-DF2": 123.3, "r²SCAN-D4": 115.6, "r²SCAN+rVV10": 132.8, "PBE0-D4": 110.6, "range": "22.2 kJ/mol, 18% of their mean size"}, "entropy_at_298_K_and_1_bar_J_per_mol_K": 266, "zero_point_change_kJ_per_mol": -5.1}], "vapour_pressure_over_the_crystal": {"°C": [25, 50, 100, 150], "log10_Pa": {"r²SCAN-D4": [-1.3, 0.2, 4.6], "r²SCAN+rVV10": [-4.4, -2.6, 0.3, 2.5], "PBE0-D4": [-0.5, 3.4, 5.2]}, "K_at_which_it_is_133_Pa_(1_Torr)": {"rev-vdW-DF2": 384, "r²SCAN-D4": 360, "r²SCAN+rVV10": 414, "PBE0-D4": 344, "range": "70 K, 19% of their mean size"}}, "parts_of_the_first_static_energy_kJ_per_mol": {"parting_the_rigid_molecules_in_rev-vdW-DF2": 132.8, "their_relaxing_in_the_gas_in_rev-vdW-DF2": -4.2, "the_D4_term_of_r²SCAN-D4": 72.0, "the_D4_term_of_PBE0-D4": 121.2}, "in_rev-vdW-DF2": {"mean_bonds_Å": {"relaxed_crystal": {"Mo–C": 2.077}, "gas": {"Mo–C": 2.077}}, "crystal": {"density_g_per_cm3": 1.638, "short_contacts_between_molecules_Å": {"O···H": 2.47, "C···H": 2.81, "O···C": 3.13}, "lowest_optical_modes_at_Γ_cm-1": "27 30 30 32 35 36 36 39 39 41 42 47", "space_group": "P2_1/c", "hall_symbol": "-P 2ybc", "cell_Å_and_degrees": [11.111, 10.651, 15.234, 90.0, 119.673, 90.0], "fractional_sites": "Mo 0.2400 0.6876 0.5453; O 0.4940 0.7186 0.7714; O 0.0320 0.6428 0.6306; O 0.2598 0.3905 0.5614; O 0.9882 0.6602 0.3186; O 0.4589 0.6750 0.4662; N 0.2163 0.9787 0.6053; N 0.2077 0.9757 0.4595; C 0.4018 0.7076 0.6896; C 0.1055 0.6656 0.5985; C 0.2557 0.5000 0.5555; C 0.0794 0.6711 0.4011; C 0.3793 0.6848 0.4944; C 0.2355 0.0992 0.8240; C 0.3696 0.0557 0.3211; C 0.2878 0.0220 0.7824; C 0.3527 0.9708 0.3785; C 0.2183 0.9016 0.5351; C 0.1992 0.9433 0.6910; C 0.2153 0.9394 0.3700; C 0.1834 0.1099 0.5699; C 0.2149 0.1109 0.4835; H 0.1236 0.1094 0.7922; H 0.3017 0.1537 0.8917; H 0.2825 0.1095 0.2632; H 0.4717 0.0733 0.3294; H 0.4002 0.0120 0.8147; H 0.4421 0.9188 0.4361; H 0.2270 0.8436 0.7073; H 0.0888 0.9538 0.6701; H 0.1314 0.9881 0.3043; H 0.1954 0.8379 0.3589; H 0.2467 0.1761 0.6304; H 0.0726 0.1285 0.5444; H 0.1401 0.1647 0.4171; H 0.3197 0.1475 0.5074"}, "gas": {"Mo(C9H14N2)(CO)5": {"search": "The learned potential OrbMol-v2 relaxed 40 shaken starts, with any groups turned, and no other isomer tried. DFT relaxed the shape that it has in the crystal's start, and the potential's lowest. The first ended lower, by 0.8 kJ/mol.", "ligand_atoms_at_bonding_distance": "Mo has 6 C", "dipole_D": 8.54, "symmetry_within_0.3_Å": {"symmetry_number": 1, "is_chiral": true}, "lowest_modes_cm-1": "19 30 37 41 53 60 63 66 70 75 80 81", "structure_Å": "Mo -0.985 0.192 0.473; O 0.185 3.159 0.803; O -2.672 0.961 -2.144; O -3.565 1.083 2.096; O -2.252 -2.743 0.205; O 0.282 -0.491 3.336; N 1.423 0.264 -1.743; N 1.569 -1.569 -0.582; C -0.231 2.081 0.668; C -2.018 0.682 -1.223; C -2.618 0.753 1.503; C -1.769 -1.688 0.298; C -0.134 -0.264 2.273; C 2.509 3.153 -3.419; C 3.463 -3.360 1.784; C 2.009 2.566 -2.331; C 2.586 -2.396 1.498; C 0.855 -0.425 -0.723; C 0.956 1.495 -2.362; C 1.473 -2.544 0.497; C 2.473 -0.497 -2.440; C 2.764 -1.614 -1.445; H 2.175 2.869 -4.422; H 3.256 3.945 -3.352; H 3.420 -4.333 1.288; H 4.244 -3.221 2.533; H 2.352 2.862 -1.333; H 2.644 -1.427 2.006; H 0.064 1.822 -1.813; H 0.651 1.288 -3.406; H 1.490 -3.558 0.058; H 0.498 -2.403 0.981; H 3.343 0.139 -2.657; H 2.073 -0.877 -3.400; H 2.868 -2.604 -1.912; H 3.670 -1.421 -0.843"}}}, "run_times": ["r²SCAN single point on a molecule, to choose its spin, in VASP (36 atoms): 97 s on 16 vCPUs (AMD EPYC).", "rev-vdW-DF2 relaxation of a crystal and its cell in VASP (144 atoms): 1,492 s on 16 vCPUs (AMD EPYC).", "rev-vdW-DF2 force constants of a crystal by finite differences in VASP, 3 runs (144 atoms): 3,990 to 5,131 s each on 16 vCPUs (AMD EPYC, Intel Xeon).", "phonons and free energies from the force constants, in Phonopy (144 atoms): 4 s on 4 vCPUs (AMD EPYC).", "single points on a crystal, up to r²SCAN+rVV10, in VASP (144 atoms): 699 s on 16 vCPUs (AMD EPYC).", "single points on a crystal, up to PBE0, in VASP (144 atoms): 6,875 s on 32 vCPUs (AMD EPYC).", "rev-vdW-DF2 single point on a molecule in its crystal's shape, in VASP (36 atoms): 172 s on 16 vCPUs (AMD EPYC).", "a search of a molecule's shapes, with the learned potential OrbMol-v2 (36 atoms): 100 s on 8 vCPUs (Intel Xeon).", "rev-vdW-DF2 relaxation of a molecule in VASP, 2 runs (36 atoms): 1,802 to 2,502 s each on 16 vCPUs (AMD EPYC).", "rev-vdW-DF2 force constants of a molecule by finite differences in VASP, 5 runs (36 atoms): 1,978 to 2,969 s each on 16 vCPUs (AMD EPYC, Intel Xeon).", "single points on a molecule, up to r²SCAN+rVV10, in VASP (36 atoms): 629 s on 16 vCPUs (AMD EPYC).", "single points on a molecule, up to PBE0, in VASP (36 atoms): 490 s on 16 vCPUs (Intel Xeon)."]}